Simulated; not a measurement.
{"fragment": "PH3", "formula": "PH3", "face": "Mo₅Si₃(110)", "about": "Part of a network of reactions for the thermal atomic layer deposition of Mo5Si3 on itself. The slab was cut from the crystal at rev-vdW-DF2's lattice (a = 9.661, c = 4.905 Å), and is 6.8 Å thick, with its lowest 39% of atoms held and Si outermost. In rev-vdW-DF2 it had the lowest surface energy of 18 endings of 3 low-index faces that aren't polar, each in its smallest cell, at chemical potentials midway between those of the film's equilibria with its two neighbouring solids. In rev-vdW-DF2's tests of this slab with Cl, CO and an adatom, a finer k-mesh than the energies' moved an energy of adsorption by up to 0.01 eV (0.7%), a wider cell (where the site was the same) by 0.010 eV (0.5%), and more held layers by 0.11 eV (5.8%), where the percentages are of those energies' mean size.", "method": "Plane-wave PAW DFT. rev-vdW-DF2 made the structures and vibrations, from starts that learned potentials proposed, and r²SCAN+rVV10, optB88-vdW and RPBE are single points on those structures. optB88-vdW is close kin to rev-vdW-DF2, so their agreement shows little, and RPBE has no dispersion, so it binds large fragments too weakly. A star marks what is adsorbed. Each fragment is alone in its cell on a clean face, where a film that grows is crowded and rough. Energies are electronic, with no zero-point energy unless they say so. The slab is Mo30Si24, with its lowest 21 atoms held, in a cell of 1.01 nm² by 22.5 Å, with a dipole correction. Its k-mesh is 2×2 shifted for structures and 3×3 for energies, which are extrapolated from a Gaussian smearing of 0.2 eV. Each energy had a search for lower electronic states. rev-vdW-DF2's also tested for a magnet, and the other methods have spin only where it found one. Free molecules and solids were relaxed in rev-vdW-DF2 too, in cells and meshes of their own, and each method has one cutoff for them and the slab. Atoms count as bonded within 1.22 times the sum of their covalent radii plus 0.1 Å, and hollows of different stacking aren't told apart. Wavenumbers are with the slab held still, so by the reduced mass the stretch of a bond to one of its atoms is too low, by up to about half where that atom is much the lighter.", "search": "The learned potential PET-MAD relaxed 32 starts, which were made by docking it at random sites. It then tried 16 changes to the lowest. Another learned potential relaxed 96 more starts. DFT relaxed 2 of the proposed structures.", "known_errors": ["Against 9 binding energies of H, O and small molecules on Ru, Rh and Ir, derived from measurements, the mean absolute error was 0.33 eV (29% of the mean size) in rev-vdW-DF2, 0.49 (43%) in r²SCAN+rVV10, 0.33 (29%) in optB88-vdW and 0.29 (25%) in RPBE. In rev-vdW-DF2, all of them were too strong. RPBE's error is mostly that of NH₃ and two alkanes, which it binds too weakly or not at all. In rev-vdW-DF2, 7 differences between them of over 0.2 eV (0.61 on average) were 25% off, and 100% had the right sign. So rev-vdW-DF2 missed our pass mark (0.2 eV and 25%, with differences under 50% off and 85% right in sign). Trends between faces are barely tested. No measured case had a halogen, a precursor or a large ligand, or was on Mo or a compound.", "A random 75 early fragments were searched again, about three times as hard and from another seed. In rev-vdW-DF2 that found a state over 0.1 eV lower (3% of a mean formation energy) in 6 of them, by at most 0.8 eV. The larger ones among them had had about 50 to 65 starts on PET-MAD, where later ones have 112."], "adsorption_energy_eV": {"reaction": "PH3(g) → PH3*", "rev-vdW-DF2": -1.4, "r²SCAN+rVV10": -1.56, "optB88-vdW": -1.31, "RPBE": -0.79, "range": "0.77 eV, 61% of their mean size (0.25 eV without RPBE)", "signs": "agree"}, "desorption": {"about": "Whole, by detailed balance with an ideal gas, assuming that every collision sticks with no barrier, on 15 sites a nm². It may react sooner. The adsorbate's atoms vibrate harmonically on a rigid slab, with imaginary modes and those under 50 cm⁻¹ raised to that, which understates the entropy of what is loosely bound.", "°C": [200, 300, 400], "rev-vdW-DF2_zero_point_change_on_adsorbing_eV": 0.07, "free_energy_of_adsorption_at_10_Pa_eV": {"rev-vdW-DF2": [-0.17, 0.08, 0.32], "r²SCAN+rVV10": [-0.32, -0.08, 0.17], "optB88-vdW": [-0.08, 0.17, 0.41], "RPBE": [0.44, 0.69, 0.93]}, "log10_rate_constant_per_s": {"rev-vdW-DF2": [2.3, 4.8, 6.5], "r²SCAN+rVV10": [0.7, 3.4, 5.3], "optB88-vdW": [3.3, 5.6, 7.1], "RPBE": [8.9, 10.2, 11.1], "range": [8.2, 6.8, 5.8], "range_without_RPBE": [2.6, 2.2, 1.8]}}, "in_rev-vdW-DF2": {"bonded": "P to 2 Mo; H to 1 Mo", "bonds_to_the_slab_Å": {"P1–Mo(s)": [2.37, 2.57], "H4–Mo(s)": [1.87]}, "own_bonds_Å": {"P1–H2": 1.43, "P1–H3": 1.43, "P1–H4": 1.57}, "bader_charge_e": -0.15, "bader_charges_e": {"P1": 1.02, "H2": -0.44, "H3": -0.44, "H4": -0.28}, "work_function_eV": {"clean": 4.92, "with_it": 4.38}, "d_band_centre_of_the_bonded_atoms_when_clean_eV": -0.32, "largest_move_of_a_slab_atom_Å": 0.18, "wavenumbers_cm-1": "89 200 242 308 538 666 789 1077 1344 1474 2284 2285", "poses_and_their_eV_above_it_on_the_structures_mesh": [["P to 2 Mo; H to 1 Mo", 0.0], ["P to 1 Mo", 0.24]], "structure_Å": "P1 0.00 0.00 1.18; H2 -0.82 0.71 2.10; H3 0.77 -0.77 2.10; H4 -1.06 -1.15 1.03; Mo(s) 0.81 0.87 -0.88; Mo(s) -1.09 -1.17 -0.84"}, "run_times": ["a search for a fragment's poses with the learned potential PET-MAD (58 atoms): 209 s on 16 vCPUs (Intel Xeon).", "relaxations with a learned potential, and not DFT (58 atoms): 12 s on one shared H100.", "rev-vdW-DF2 relaxation of a slab, 3 runs (54 to 58 atoms): 20 to 121 s each on 16 vCPUs (AMD EPYC, Intel Xeon).", "rev-vdW-DF2 single point on a slab, with a search for lower electronic states, 3 runs (54 to 58 atoms): 14 to 378 s each on 16 vCPUs (AMD EPYC, Intel Xeon).", "r²SCAN+rVV10 single point on a slab, with a search for lower electronic states, 2 runs (54 to 58 atoms): 105 to 205 s each on 16 vCPUs (Intel Xeon).", "optB88-vdW single point on a slab, with a search for lower electronic states, 2 runs (54 to 58 atoms): 19 to 44 s each on 16 vCPUs (AMD EPYC).", "RPBE single point on a slab, with a search for lower electronic states, 2 runs (54 to 58 atoms): 16 to 39 s each on 16 vCPUs (AMD EPYC, Intel Xeon).", "rev-vdW-DF2 force constants of an adsorbate by finite differences in the DFT code (58 atoms): 204 s on 16 vCPUs (AMD EPYC)."]}